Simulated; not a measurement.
{"formula": "Rb2KGaAs2", "space_group": "Ibam", "property": "refractive index and optical absorption", "method": {"name": "r²SCAN+rVV10 by independent particles, moved to HSE06's gap, without excitons, local fields, phonons or spin–orbit coupling", "program": "dft", "known_error": "In our tests on 54 crystals with direct gaps over 1.2 eV, it missed the refractive index measured below the gap by 3% on average, while Abbe numbers were about a quarter too high, and absorption near the edge was often only half the measured."}, "notes": ["The onsets share the error of HSE06's gap. In our tests on 150 semiconductors to which it gave 1 to 4 eV, HSE06 missed the measured gap by 0.3 eV on average, and was up to about 1 eV too narrow in ionic ones."], "caution": "The crystal's structure or ground state is in some doubt; see the notes after the results.", "values": {"refractive_index_at_long_wavelengths": 2.61, "electronic_permittivity": 6.81, "refractive_index_at_589_nm": 3.21, "refractive_index_at_589_nm_by_polarisation": {"along a": 3.18, "along b": 3.3, "along c": 3.15}, "birefringence_at_long_wavelengths": 0.127, "birefringence_at_589_nm": 0.147, "abbe_number": null, "onset_of_direct_absorption_at_1_per_μm_eV": 1.49, "onset_above_band_gap_eV": 0.25, "onset_of_direct_absorption_at_10_per_μm_eV": 2.13, "direct_absorption_at_589_nm_per_μm": 8.9, "efficiency_of_an_ideal_solar_cell_0.5_μm_thick_by_direct_absorption_percent": 25.6}, "structure": {"cell": {"a": 7.657, "b": 14.856, "c": 6.785}, "sites": [["Rb", "8j", 0.2269, 0.3254, 0], ["K", "4a", 0, 0, 0.25], ["Ga", "4b", 0.5, 0, 0.25], ["As", "8j", 0.1803, 0.5889, 0]], "relaxed_in": "r²SCAN+rVV10", "starting_structure": "a calculated one from the Alexandria database"}, "ground_state": {"method": "r²SCAN+rVV10", "program": "dft", "energy_above_hull_meV_per_atom": 0, "magnetic_order": "none"}, "notes_on_the_results": {"notes": ["Every transition is moved up by 0.36 eV, which makes the least direct gap 1.27 eV, as in HSE06. The band gap in HSE06 is 1.24 eV, and without phonons nothing is absorbed between the two.", "The transition across r²SCAN+rVV10's least direct gap, at Γ, is forbidden or nearly so: its Kane energy 2|p|²/m is under 0.01 eV. The first transition at that point whose mean Kane energy is 1 eV or more lies 0.14 eV higher.", "Some polarisation reaches 1 per μm at 1.43 eV, and at 1.63 eV all of them do, a spread of 0.20 eV. By axis, it is first reached at 1.43 eV along a, 1.52 eV along b and 1.63 eV along c.", "Up to 8 eV, the mean ε₂, smoothed by 0.1 eV, has a peak of 9.9 at 4.5 eV.", "Light of 589 nm lies above the direct gap, so the index there is the real part of a complex one, which we haven't tested and which can change fast with the wavelength. The mean index doesn't rise from 656 nm to 486, where it is 3.03 and 3.00, so it has no Abbe number.", "Sunlight (AM1.5G) offers 38.1 mA/cm² above the band gap of 1.24 eV, of which a film 500 nm thick on a mirror, with no reflection at its front, absorbs 29.7. With only the radiative loss of a perfect absorber with that gap, a film's efficiency would be 25.6%.", "The remaining notes are on the crystal's structure and ground state.", "At its size, the gap in r²SCAN+rVV10 is typically 20 to 40% too narrow, by our tests, and can be under half the real one."]}, "run_times": {"this_property": ["HSE06 single point with band energies (12 atoms, 48 k-points, bands at 5 k-points): 29 s on 16 vCPUs (AMD EPYC).", "r²SCAN+rVV10 single point with independent-particle optics (12 atoms, 96 k-points, 48-point k-mesh for the optics, 137 bands, k·p interpolation between the k-points): 82 s on 4 vCPUs (Intel Xeon).", "r²SCAN+rVV10 single point with independent-particle optics (12 atoms, 96 k-points, 1 k-point for the optics, 20 empty bands): 54 s on 4 vCPUs (Intel Xeon).", "Together these used 17 vCPU-minutes."]}}